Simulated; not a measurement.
{"formula": "Cs4Sr3F10", "space_group": "I4/mmm", "property": "spin–orbit splittings at the band edges", "method": {"name": "r²SCAN with spin–orbit coupling", "program": "dft", "known_error": "In our tests on 11 semiconductors with no atom heavier than tellurium, r²SCAN's split-off energies were typically 5% under the measured ones (in Carrier and Wei, arXiv:cond-mat/0403409), while its gaps are usually too narrow, and its spin splittings have had only one test against measurement (Sakano et al., arXiv:1205.3005)."}, "notes": ["The bands, and so the gap, were made self-consistent with spin–orbit coupling, with no atom moved.", "The crystal has an inversion, which with time reversal keeps every level twofold, so no band's spins are split.", "Coordinates of k are in the reciprocal axes of the conventional cell.", "The remaining notes are on the crystal's structure and ground state.", "The gap of a halide in r²SCAN is typically 25 to 35% too narrow, by our tests."], "values": {"r²SCAN_gap_without_the_coupling_eV": 6.74, "r²SCAN_gap_with_the_coupling_eV": 6.73, "valence_top_at": "near k = (0.5, 0.5, 0.33)", "conduction_bottom_at": "Γ", "valence_spin_splitting_meV": 0, "valence_spin_splitting_coefficient_α_eV_Å": 0, "conduction_spin_splitting_meV": 0, "conduction_spin_splitting_coefficient_α_eV_Å": 0}, "structure": {"cell": {"a": 4.755, "c": 33.904}, "sites": [["Cs", "4e", 0, 0, 0.2955], ["Cs", "4e", 0, 0, 0.4304], ["Sr", "2a", 0, 0, 0], ["Sr", "4e", 0, 0, 0.1409], ["F", "4c", 0, 0.5, 0], ["F", "4e", 0, 0, 0.0703], ["F", "4e", 0, 0, 0.2113], ["F", "8g", 0, 0.5, 0.1395]], "relaxed_in": "r²SCAN", "starting_structure": "a calculated one from the Alexandria database"}, "ground_state": {"method": "r²SCAN", "program": "dft", "energy_above_hull_meV_per_atom": 18, "magnetic_order": "none"}, "notes_on_the_results": {"notes": ["Without the coupling, neither edge is a threefold level that lies clear of the other bands, so no split-off energy is given."]}, "run_times": {"this_property": ["r²SCAN+SOC single point with band energies (17 atoms, 25 k-points, with a search for the band edges over many further k-points): 6 s on 16 vCPUs (AMD EPYC)."]}}